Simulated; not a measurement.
{"formula": "Sm2Ti2O5S2", "space_group": "I4/mmm", "property": "relaxed structure and ground state", "method": {"name": "r²SCAN+rVV10", "program": "our DFT code", "in_general": "The crystal is relaxed with density functional theory in our DFT code, a plane-wave PAW code, using r²SCAN+rVV10, with spin. That is r²SCAN, a meta-GGA functional, with the nonlocal rVV10 term for dispersion forces. DFT starts from a learned potential's guess (PET-MAD or PET-OMat) where that lies near the starting structure, and from the starting structure too where the guess goes far. A few collinear magnetic orders are tried wherever a moment survives, and the relaxation keeps the starting symmetry unless such an order lowers it. All this is at 0 K, for perfectly ordered crystals, without zero-point energy, spin–orbit coupling or a Hubbard U.", "caveats": ["Sm's empty 4f level may really lie below the conduction band, and narrow the gap.", "Holding 4f in the core leaves false steps in formation energy. Beyond La's own error against measurement, our sesquioxides in plain r²SCAN are bound too weakly by 0.4 eV for each Pr, 0.25 for Nd and 0.1 for Sm, and too strongly by up to 0.1 for Tb to Er and 0.2 for Tm.", "The steps are smaller in alloys. The energy above competing phases mostly cancels these steps. A frozen 4f shell overstates the lanthanides' contraction. In our r²SCAN tests against measured cells, insulators' volumes were typically 2% too large with Pr or Nd and 1 to 2% too small with Dy to Tm, against 0.5% too large with Y, La or Lu.", "Our PAW files hold the 4f electrons of Sm in the core, as those of a trivalent ion, so its 4f moments and levels are left out unless a method treats that shell by name."]}, "notes": ["Sm is calculated as trivalent, with its 4f electrons held in the core, so their moment and levels are left out. Its PAW file is pslibrary's, regenerated by Quantum ESPRESSO 7.5's atomic code with an added f projector that was set by agreement with VASP.", "Holding 4f in the core leaves false steps in formation energy. Beyond La's own error against measurement, our sesquioxides in plain r²SCAN are bound too weakly by 0.4 eV for each Pr, 0.25 for Nd and 0.1 for Sm, and too strongly by up to 0.1 for Tb to Er and 0.2 for Tm. Gd's and Lu's, with 4f in the valence, are 0.15 and 0.2 too weak on that scale. The steps are smaller in alloys. The energy above competing phases mostly cancels these steps. A frozen 4f shell overstates the lanthanides' contraction. In our r²SCAN tests against measured cells, insulators' volumes were typically 2% too large with Pr or Nd and 1 to 2% too small with Dy to Tm, against 0.5% too large with Y, La or Lu. Sm's empty 4f level may really lie below the conduction band, and narrow the gap."], "structure": {"cell": {"a": 3.808, "c": 23.042}, "sites": [["Sm", "4e", 0, 0, 0.3341], ["Ti", "4e", 0, 0, 0.0778], ["O", "2a", 0, 0, 0], ["O", "8g", 0, 0.5, 0.0974], ["S", "4e", 0, 0, 0.2042]], "relaxed_in": "r²SCAN+rVV10", "starting_structure": "a measured one from the Crystallography Open Database", "before_relaxation": {"space_group": "I4/mmm", "cell": {"a": 3.819, "c": 22.964}, "sites": [["Sm", "4e", 0, 0, 0.3338], ["Ti", "4e", 0, 0, 0.0781], ["O", "2a", 0, 0, 0], ["O", "8g", 0, 0.5, 0.0975], ["S", "4e", 0, 0, 0.2037]]}}, "values": {"volume_Å3_per_atom": 15.19, "density_g_per_cm3": 5.37, "band_gap_eV": 1.15, "least_direct_gap_eV": 1.15, "magnetic_order_without_4f_moments": "none"}, "measured": ["Measured at an unlisted temperature: a = 3.819 Å and c = 22.964 Å (C. R. Acad. Sci. Paris, T. 1, Serie II 2, 93, 1999; COD 1009075). The relaxed volume is 0.2% smaller. In the measured cell, the relaxed fractional coordinates put every atom within 0.02 Å of its measured place."], "notes_on_the_results": {"notes": ["Relaxed Sm₂Ti₂O₅S₂: space group I4/mmm, 11 atoms in the primitive cell, 15.19 Å³ per atom, 5.37 g/cm³", "Neighbours: Sm has 4 O at 2.47 Å and 5 S (4 at 2.83 and 1 at 2.99 Å). Ti has 5 O (1 at 1.79 and 4 at 1.96 Å) and 1 S at 2.91 Å [TiO₅S octahedron, uneven bonds, angles 77 to 103°]. O1 has 2 Ti at 1.79 Å (180° apart). O2 has 2 Ti at 1.96 Å (153° apart) and 2 Sm at 2.47 Å. S has 5 Sm (4 at 2.83 and 1 at 2.99 Å) and 1 Ti at 2.91 Å. The shortest Sm–Ti distance is 3.37 Å, Ti–Ti 3.59 Å and Sm–Sm 3.81 Å.", "Formation energy: −3.238 eV per atom, from rhombohedral Sm (space group R-3m), ω-Ti (space group P6/mmm, lower in r²SCAN+rVV10 than its usual form), O₂ molecules and orthorhombic S₈ (space group Fddd).", "Magnetism: no moments survive from a start with parallel spins. Sm's 4f moment is left out, since its 4f electrons are held in the core.", "Band gap (r²SCAN+rVV10): 1.15 eV, direct, at Γ."]}, "run_times": {"this_calculation": ["Our DFT code, r²SCAN+rVV10 single point, 2 runs (11 atoms): 19 s (256 k-points) and 26 s (49 k-points, spin-polarised) on 4 vCPUs (Intel Xeon).", "Our DFT code, r²SCAN+rVV10 relaxation (11 atoms, 49 k-points, 7 steps): 61 s on 4 vCPUs (Intel Xeon).", "Our DFT code, r²SCAN+rVV10 single point with band energies, 5 runs (11 atoms, 49 k-points): from 8 s (bands at 14 k-points) to 15 s (bands at 56 k-points) on 4 vCPUs (Intel Xeon), summing to 60 s.", "Together these used 11 vCPU-minutes."]}}